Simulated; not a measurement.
{"formula": "TeSeO4", "space_group": "Cc", "property": "point defect", "of": {"defect": "O vacancy", "site": ["O", "4a", 0.4988, 0.2544, 0.8238]}, "method": {"name": "r²SCAN supercell at one k-point, searched from several starting structures in PBEsol, corrected for its size, and set against HSE06's band edges", "program": "VASP 6.6.1, with our DFT code for the band edges and the permittivity, and pydefect 0.10.1 for the correction", "known_error": "Seven anion vacancies' levels were 0.6 eV from measured ones on average; formation energies were 0.5 eV off for Schottky and Frenkel pairs, nearly all in halides, and a like calculation of neutral oxygen vacancies was 0.8 eV off."}, "notes": ["The remaining notes are on the crystal's structure and ground state.", "The gap in r²SCAN is typically 20 to 30% too narrow, by our tests.", "With spin–orbit coupling a gap in r²SCAN is usually too narrow, so it needn't be nearer the real one than the gap without."], "caution": "Some of these results are doubtful; see the notes after them.", "values": {"host_band_gap_eV": 4.19, "stable_charges": [2, 1, 0, -1, -2], "transition_levels": [{"charges": "+2/+1", "above_valence_band_eV": 1.56, "below_conduction_band_eV": 2.63}, {"charges": "+1/0", "above_valence_band_eV": 1.72, "below_conduction_band_eV": 2.47}, {"charges": "0/-1", "above_valence_band_eV": 2.87, "below_conduction_band_eV": 1.33}, {"charges": "-1/-2", "above_valence_band_eV": 3.59, "below_conduction_band_eV": 0.6}], "formation_energy_with_fermi_level_at_valence_band_top_eV": {"+2": -2.14, "+1": -0.58, "0": 1.13, "-1": 4.0, "-2": 7.59}, "formation_energy_with_fermi_level_in_mid_gap_eV": 1.13, "growth_for_these_energies": {"favours_the_defect": "most", "chemical_potentials_from_elements_at_0_K_eV": {"O": -1.11}, "in_equilibrium_with": ["elemental Se", "solid Te₃SeO₈ from the Materials Project"]}, "opposite_growth": {"chemical_potentials_from_elements_at_0_K_eV": {"O": -1.1}, "in_equilibrium_with": ["O₂ gas at 1000 K and 1 bar"], "adds_to_formation_energy_eV": 0.01}, "unpaired_electrons": {"+2": 0, "+1": 1, "0": 0, "-1": 1, "-2": 0}, "capture_of_a_carrier": {"charge_before": 1, "captures": "electron", "zero_phonon_line_eV": 2.47, "relaxation_energy_eV": 1.11, "mean_phonon_energy_meV": 62, "huang_rhys_factor": null, "classical_barrier_to_nonradiative_capture_eV": 0.42, "emission_peak_if_radiative_eV": 1.36, "emission_width_at_300_K_eV": 0.68}}, "structure": {"cell": {"a": 8.078, "b": 12.558, "c": 4.462, "beta": 123.4}, "sites": [["Te", "4a", 0, 0.1107, 0], ["Se", "4a", 0.0014, 0.3777, 0.2583], ["O", "4a", 0.1881, 0.3902, 0.1809], ["O", "4a", 0.3146, 0.1068, 0.3123], ["O", "4a", 0.498, 0.4528, 0.885], ["O", "4a", 0.4988, 0.2544, 0.8238]], "relaxed_in": "r²SCAN", "starting_structure": "a measured one from the Crystallography Open Database"}, "ground_state": {"method": "r²SCAN", "program": "our DFT code", "energy_above_hull_meV_per_atom": 0, "magnetic_order": "none"}, "notes_on_the_results": {"notes": ["Charges from +2 to −2 were calculated, in a supercell of 60 atoms whose images lie 9.8 Å apart. There, at one mean-value k-point, away from Γ, VASP relaxed eleven defect structures with PBEsol, and then, with r²SCAN, the best at each charge that the defect held. A relaxation stops, often at its first step in the second functional, once it is predicted to gain under 4 meV more in the first or 8 meV in the second, and that gain is counted. One that runs out of steps may have up to 50 meV left. The size correction (after Kumagai and Oba) uses a static permittivity taken as 7 to 165 by axis. In our DFT code's perturbation theory with r²SCAN a polar vibration is too near zero in frequency to fix the permittivity, and that vibration is taken as real and very soft. Of three sites it is on the one that is lowest at a charge of +2, by 0.08 and 0.34 eV in PBEsol. Its other charges were started only there, and on another site its levels may differ. Of the eight sites that O has, only three were calculated.", "Aligned by the mean electrostatic potential, HSE06's valence-band top lies 0.49 eV below r²SCAN's, and its conduction-band bottom 0.32 eV above r²SCAN's, whose gap is 3.39 eV with the supercell's settings. These values leave out spin–orbit coupling, which narrows the ground state's gap by 0.13 eV. Unless it is said below, a deep level stays put while those edges move, so its depth changes by that edge's shift.", "At a charge of +2, one O atom nearby moves 1.0 Å towards the site, and then has 2 Se at 1.84 to 1.88 Å, while 3 other O atoms move 0.5 to 0.9 Å. At a charge of +1, with one unpaired electron and 92% of the atoms' spin on one Se and two O, its nearest Se (at first 1.69 Å away) moves about 0.05 Å inwards. At a charge of 0, its nearest Se (at first 1.69 Å away) moves about 0.4 Å inwards. At a charge of −1, with one unpaired electron and 60% of the atoms' spin on one Se, its nearest Se (at first 1.69 Å away) moves about 0.7 Å inwards. At a charge of −2, its nearest Se (at first 1.69 Å away) moves about 0.65 Å outwards.", "At a charge of +1 the defect can capture an electron from the conduction-band bottom, which frees 2.47 eV. The atoms then move, by 6.4 amu^½ Å in mass-weighted distance, and give 1.11 eV to phonons, so the emission peaks at 1.36 eV. Of that relaxation, 0.38 eV is the correction for the cell's size, mostly for the ions' polarisation beyond it. The motion and its forces are only those within the cell. By the forces that set off that motion, the phonons' mean energy is 62 meV, and so the Huang–Rhys factor is 18. That makes the band 0.62 eV wide at half its height in the cold, and 0.68 eV at 300 K. The two states' parabolas cross 0.42 eV up, which is the classical barrier to capture without light. Any error in HSE06's gap passes into these energies. Stiff modes rule the phonons' mean energy, and far softer ones the atoms' motion, so that Huang–Rhys factor can't be trusted. The electron is taken from its band's edge, though by this method it first traps itself in this crystal, by 0.74 eV, which would lower the zero-phonon line by as much. In our tests in GaN, this method's emission peaks were 0.15 to 0.9 eV too low.", "O₂ is taken as no richer than at 1000 K and 1 bar, and all else is at 0 K. With the Fermi level less than 1.07 eV above the valence-band top, or less than 0.40 eV below the conduction-band bottom, its energy is below zero, so it would form until it had pushed the Fermi level back.", "By this method, the last electron at a charge of −2 is bound hardly more deeply, if at all, than one that traps itself in the perfect crystal, which gains 0.74 eV with its self-interaction avoided. So it may belong or pass to the host, and that charge may not be stable. The charge +1 is stable by only 0.08 eV, which is within this method's error, so it may not be stable at all. Only the nearest neighbours are listed, so longer bonds may be left out. HSE06 often makes so wide a gap too narrow, by a few tenths of an eV or, in the widest, by over 2 eV, so levels may lie further from one edge or both than is given, and one just inside the true gap may be missed. The edges' error also passes into the formation energies of charged states, and of those with a shallow or localised carrier.", "The remaining notes are on the crystal's structure and ground state.", "The crystal's structure is within 0.1 Å of space group Ima2.", "The crystal's relaxation began in space group P1 with 12 atoms in the primitive cell, and ended within 0.03 Å of the higher symmetry of space group Cc."]}, "run_times": {"this_property": ["Our DFT code, r²SCAN single point (12 atoms, 45 k-points): 9 s on 4 vCPUs (AMD EPYC).", "Our DFT code, r²SCAN single point (12 atoms, 210 k-points): 10 s on 16 vCPUs (AMD EPYC).", "Our DFT code, HSE06 single point with band energies (12 atoms, 45 k-points, bands at 6 k-points): 77 s on 16 vCPUs (AMD EPYC).", "Our DFT code, r²SCAN single point with band energies (12 atoms, 112 k-points, bands at 4 k-points): 23 s on 4 vCPUs (AMD EPYC).", "Our DFT code, r²SCAN DFPT Γ-point phonons, permittivity and Born charges with their ground state (12 atoms, 45 k-points, 256-point k-mesh for the density and further k-points of its own for the field's response): 62 s on 16 vCPUs (AMD EPYC).", "Our DFT code, r²SCAN DFPT Γ-point phonons with their ground state (12 atoms, 200 k-points): 77 s on 16 vCPUs (AMD EPYC).", "pydefect, finite-size charge corrections, 15 runs: 2 to 3 s each on 4 vCPUs, summing to 42 s.", "Its runs, timed or not, include those on the perfect crystal, and any on an element, but not those behind its hull of competing phases."]}}